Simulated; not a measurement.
{"formula": "CdMo6S8", "space_group": "R-3", "property": "band gap", "method": {"name": "HSE06, without phonons or spin–orbit coupling", "program": "dft", "known_error": "In our tests HSE06 closed several narrow gaps, of up to 0.3 eV, and an optical one of 0.75 eV. A zero can also be false where the real crystal has a lower symmetry."}, "notes": ["The calculation keeps the crystal's symmetry, so it could miss a gap that needs orbitals or charges to order, or atoms to pair."], "structure": {"cell": {"a": 9.42, "c": 10.834}, "sites": [["Cd", "3a", 0, 0, 0], ["Mo", "18f", 0.0145, 0.1718, 0.3962], ["S", "6c", 0, 0, 0.2259], ["S", "18f", 0.0169, 0.3833, 0.2535]], "relaxed_in": "r²SCAN", "starting_structure": "a calculated one from the Materials Project"}, "values": {"band_gap_eV": 0.0}, "measured": ["Measured: band gap 0 eV (Chevrel, a metal, no gap)."], "ground_state": {"method": "r²SCAN", "program": "dft", "energy_above_hull_meV_per_atom": 4, "band_gap_eV": 0.0, "magnetic_order": "none"}, "notes_on_the_results": {"notes": ["The remaining notes are on the crystal's structure and ground state.", "The ground state's Fermi level lies about 0.4 eV below a gap of about 0.7 eV, with 2 holes between them for every 15 atoms."]}, "run_times": {"this_property": ["HSE06 single point with band energies (15 atoms, 54 k-points, bands at 4 k-points): 2.1 min on 16 vCPUs (AMD EPYC).", "HSE06 single point (15 atoms, 54 k-points): 40 s on 16 vCPUs (AMD EPYC).", "Together these used 44 vCPU-minutes."]}}